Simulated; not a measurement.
{"formula": "CsCl", "space_group": "Pm-3m", "property": "relaxed structure and ground state", "method": {"name": "r²SCAN-L", "program": "VASP 6.6.1", "in_general": "The crystal is relaxed with density functional theory in VASP, a plane-wave PAW code, using r²SCAN-L, a meta-GGA functional that takes the density's Laplacian in place of the orbitals' kinetic energy, with spin. DFT starts from a learned potential's guess (PET-MAD or PET-OMat) where that lies near the starting structure, and from the starting structure too where the guess goes far. A few collinear magnetic orders are tried wherever a moment survives, and the relaxation keeps the starting symmetry unless such an order lowers it. All this is at 0 K, for perfectly ordered crystals, without zero-point energy, spin–orbit coupling, a Hubbard U or long-range dispersion forces. VASP gives the energies, forces and stresses, and our own optimiser moves the atoms and the cell, with the stress corrected for the finite cutoff. With moments it converges badly in VASP at these settings. In our tests on 16 small magnets a tenth of its runs failed, and only four crystals had a result after four or more hours on 16 CPUs. Four elements that it doesn't take here converged in it to energies that seem too low by over 0.1 eV per atom, and a compound could do the same.", "caveats": ["In our tests this functional took one or more elements, which it isn't run on, to energies that seem too low by over 0.1 eV per atom. A compound could do the same."]}, "values": {"volume_Å3_per_atom": 34.91, "density_g_per_cm3": 4.0, "formation_energy_eV_per_atom": -2.179, "band_gap_eV": 5.62, "least_direct_gap_eV": 5.62, "magnetic_order": "none"}, "structure": {"cell": {"a": 4.118}, "sites": [["Cs", "1a", 0, 0, 0], ["Cl", "1b", 0.5, 0.5, 0.5]], "relaxed_in": "r²SCAN-L", "starting_structure": "a measured one from the Crystallography Open Database", "before_relaxation": {"space_group": "Pm-3m", "cell": {"a": 4.115}, "sites": [["Cs", "1a", 0, 0, 0], ["Cl", "1b", 0.5, 0.5, 0.5]]}}, "measured": ["Measured at an unlisted temperature: a = 4.123 Å (Wyckoff, Crystal Structures, volume 1, 1963; COD 9008789). The relaxed volume is 0.4% smaller.", "The calculation began from the structure of COD 9009743 (the Crystallography Open Database).", "That cell is probably in kX units, and so 0.2% too short, which makes its volume 0.6% too small."], "notes_on_the_results": {"notes": ["Relaxed CsCl: space group Pm-3m, 2 atoms in the primitive cell, 34.91 Å³ per atom, 4.00 g/cm³", "Neighbours: Cs has 8 Cl at 3.57 Å [CsCl₈ cube]. Cl has 8 Cs at 3.57 Å.", "Formation energy: −2.179 eV per atom, from bcc Cs (space group Im-3m) and Cl₂ molecules.", "Magnetism: no moments survive from a start with parallel spins.", "Band gap (r²SCAN-L): 5.62 eV, direct, at Γ."]}, "run_times": {"this_calculation": ["VASP, r²SCAN-L single point, 2 runs (2 atoms): 38 s (5×5×5 k-mesh, spin-polarised, light settings) and 49 s (7×7×7 k-mesh) on 4 vCPUs (AMD EPYC).", "The learned potential PET-OMat, finite-difference Hessian to precondition DFT's relaxation (2 atoms): 8 s on 4 vCPUs (AMD EPYC).", "VASP, r²SCAN-L relaxation (2 atoms, 5×5×5 k-mesh, 3 steps): 93 s on 4 vCPUs (AMD EPYC).", "VASP, r²SCAN-L single point with band energies (2 atoms, 128 k-points, bands at 50 k-points): 84 s on 4 vCPUs (AMD EPYC).", "Together these used 18 vCPU-minutes."]}}